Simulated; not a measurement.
{"guest": "Mo", "face": "Ru(10-15)", "about": "Mo in place of Ru, from the face inwards. That bears on whether it gathers at the face of a growing film of Ru, or is buried in it. The face was cut from the crystal with a = 2.71, c = 4.28 Å. It has narrow (0001) terraces, between steps of both close-packed sorts.", "method": "Plane-wave PAW DFT in VASP 6.6.1, with its usual datasets at 450 eV. rev-vdW-DF2 made the structures, from the proposals of the learned potential PET-MAD. RPBE, BEEF-vdW and r²SCAN+rVV10 are single points on those, with all lengths scaled to each one's own lattice. The face is an ideal one, in a small cell with no other defect, and energies are electronic unless they say otherwise. The slab is Ru78, 9.6 Å thick with its lowest 21 atoms held, in a cell of 1.01 nm² by 23.3 Å. Its k-mesh is 2×3 shifted for structures and 3×4 shifted for energies, which are extrapolated from a Gaussian smearing of 0.2 eV, and have a dipole correction. The slab's runs have no spin, and each state was tested for a magnet from one start in rev-vdW-DF2. Against rev-vdW-DF2's, lengths are +0.9% in RPBE, +0.8% in BEEF-vdW, -0.3% in r²SCAN+rVV10. The guest is counted from solid Mo, and the atom that it replaces from solid Ru.", "search": "One Ru atom was replaced in each of 4 of its planes. At each site, PET-MAD relaxed 32 starts up to 1.5 Å off the site, and DFT the lowest one or two that stayed within 2.4 Å of it and left the other atoms on theirs. Any structure in which whole planes of the film had slid was set aside, even if lower, since these values are for the unfaulted film. The guest may be lower between the atoms, on top of the face, or where a neighbour has filled the site, none of which is sought here, and nor is any barrier.", "known_errors": ["Our check against measurements, mostly quoted ones, had only lone atoms in pure metals, with no halogen and only two on a lattice site. It added the interstitials' zero-point energies. For the deepest H's energy against the enthalpy of solution in the bulk, in 14 cases (H), rev-vdW-DF2 was off by a mean 0.11 eV (24% of their mean size), and by 21% in the changes between them, which met our mark. The first figure is 42% in RPBE, 52% in BEEF-vdW and 23% in r²SCAN+rVV10. For the face's state against the deepest, beside the enthalpy of segregation, in 15 cases (C, S, Si and H), rev-vdW-DF2 was off by a mean 0.29 eV (23% of their mean size), and by 56% in the changes between them, which missed our mark. The first figure is 25% in RPBE, 25% in BEEF-vdW and 30% in r²SCAN+rVV10. Those on a lattice site were off by 0.70 eV (50%) and 0.75 eV (79%), against measurements that we had marked beforehand as weak.", "In random samples, the differences between a case's states and tops moved by a mean 0.01 eV (1% of their mean size) and at most 0.10 eV, in 174 cases, with two more k-points each way in rev-vdW-DF2. Lone atoms' formation energies then moved by a mean 0.01 eV (1% of their mean size) and at most 0.14 eV, in 171 cases. The Bader charges' grid wasn't tested.", "Our DFT code, a second code with its own datasets, differed on the energies between states and tops by a mean 0.02 eV (1% of their mean size) and at most 0.14 eV, in 122 cases, and in r²SCAN+rVV10 by a mean 0.02 eV (1% of their mean size) and at most 0.15 eV, in 122 cases. It didn't repeat the formation energies.", "On lattice sites, a larger slab moved those differences in rev-vdW-DF2 by a mean 0.11 eV (13% of their mean size) and at most 0.53 eV, in 18 cases, and the formation energies by a mean 0.09 eV (5% of their mean size) and at most 0.59 eV, in 20 cases.", "Between the atoms, a larger slab moved those differences in rev-vdW-DF2 by a mean 0.08 eV (4% of their mean size) and at most 0.37 eV, in 9 cases, and the formation energies by a mean 0.05 eV (4% of their mean size) and at most 0.20 eV, in 9 cases.", "With three times the starts, on the same potential, 1 of 119 states and 1 of 15 tops were new or over 0.05 eV lower."], "sites": [{"site_under_the_outermost_atoms_Å": 0.0, "the_guest_lies": "in the site", "formation_energy_eV": {"rev-vdW-DF2": -0.24, "RPBE": -0.16, "BEEF-vdW": -0.13, "r²SCAN+rVV10": -0.24, "range": "0.11 eV, 57% of their mean size", "signs": "agree"}, "energy_over_that_at_3.9_Å_eV": {"rev-vdW-DF2": 0.12, "RPBE": 0.18, "BEEF-vdW": 0.21, "r²SCAN+rVV10": 0.1, "range": "0.11 eV, 72% of their mean size", "signs": "agree"}, "in_rev-vdW-DF2": {"move_off_the_site_Å": 0.05, "height_over_the_clean_face's_outermost_atoms_Å": -0.01, "nearest_neighbours_Å": {"Ru": [2.5, 2.56, 2.56, 2.66, 2.67, 2.72, 2.72]}, "bader_charge_e": 0.57, "largest_move_of_a_film_atom_Å": 0.02, "it_and_its_neighbours_Å": "Mo 0.00 0.00 -0.01; Ru 0.73 0.08 -2.40; Ru -1.35 -1.51 -1.57; Ru -1.65 1.19 -1.57; Ru 2.30 -1.11 -0.74; Ru 2.01 1.59 -0.74; Ru -0.24 2.71 0.01; Ru 0.35 -2.70 0.01"}}, {"site_under_the_outermost_atoms_Å": 0.8, "the_guest_lies": "in the site", "formation_energy_eV": {"rev-vdW-DF2": -0.39, "RPBE": -0.33, "BEEF-vdW": -0.32, "r²SCAN+rVV10": -0.39, "range": "0.07 eV, 20% of their mean size", "signs": "agree"}, "energy_over_that_at_3.9_Å_eV": {"rev-vdW-DF2": -0.03, "RPBE": 0.01, "BEEF-vdW": 0.03, "r²SCAN+rVV10": -0.05, "range": "0.08 eV, of values near zero", "signs": "too near zero to tell"}, "in_rev-vdW-DF2": {"move_off_the_site_Å": 0.02, "height_over_the_clean_face's_outermost_atoms_Å": -0.73, "nearest_neighbours_Å": {"Ru": [2.58, 2.58, 2.58, 2.61, 2.62, 2.73, 2.73, 2.73, 2.73]}, "bader_charge_e": 0.68, "largest_move_of_a_film_atom_Å": 0.03, "it_and_its_neighbours_Å": "Mo 0.00 0.00 -0.73; Ru -1.55 1.19 -2.41; Ru -1.26 -1.50 -2.41; Ru 0.78 0.08 -3.19; Ru -2.24 1.11 0.02; Ru -1.96 -1.57 0.02; Ru -0.28 2.72 -0.75; Ru 2.38 -1.11 -1.47; Ru 0.31 -2.72 -0.75; Ru 2.09 1.60 -1.47"}}, {"site_under_the_outermost_atoms_Å": 2.3, "the_guest_lies": "in the site", "formation_energy_eV": {"rev-vdW-DF2": -0.59, "RPBE": -0.58, "BEEF-vdW": -0.58, "r²SCAN+rVV10": -0.59, "range": "0.01 eV, 2% of their mean size", "signs": "agree"}, "energy_over_that_at_3.9_Å_eV": {"rev-vdW-DF2": -0.23, "RPBE": -0.23, "BEEF-vdW": -0.23, "r²SCAN+rVV10": -0.25, "range": "0.02 eV, 9% of their mean size", "signs": "agree"}, "in_rev-vdW-DF2": {"move_off_the_site_Å": 0.04, "height_over_the_clean_face's_outermost_atoms_Å": -2.25, "nearest_neighbours_Å": {"Ru": [2.52, 2.52, 2.58, 2.68, 2.69, 2.71, 2.71, 2.71, 2.71, 2.71, 2.74, 2.74]}, "bader_charge_e": 0.82, "largest_move_of_a_film_atom_Å": 0.03, "it_and_its_neighbours_Å": "Mo 0.00 0.00 -2.25; Ru 0.17 -1.35 -0.12; Ru -0.13 1.35 -0.13; Ru 2.16 0.23 -0.86; Ru -1.63 1.19 -4.02; Ru -1.34 -1.51 -4.03; Ru 2.03 1.59 -3.09; Ru 0.71 0.07 -4.87; Ru 2.32 -1.12 -3.09; Ru 0.29 -2.70 -2.28; Ru -0.30 2.70 -2.28; Ru -2.38 1.10 -1.45; Ru -2.08 -1.59 -1.45"}}, {"site_under_the_outermost_atoms_Å": 3.9, "the_guest_lies": "in the site", "formation_energy_eV": {"rev-vdW-DF2": -0.36, "RPBE": -0.34, "BEEF-vdW": -0.35, "r²SCAN+rVV10": -0.34, "range": "0.02 eV, 6% of their mean size", "signs": "agree"}, "in_rev-vdW-DF2": {"move_off_the_site_Å": 0.02, "height_over_the_clean_face's_outermost_atoms_Å": -3.86, "nearest_neighbours_Å": {"Ru": [2.66, 2.67, 2.67, 2.68, 2.68, 2.7, 2.71, 2.72, 2.72, 2.72, 2.72, 2.72]}, "bader_charge_e": 0.76, "largest_move_of_a_film_atom_Å": 0.03, "it_and_its_neighbours_Å": "Mo 0.00 0.00 -3.86; Ru 2.21 0.24 -2.40; Ru -1.62 1.19 -5.62; Ru -1.32 -1.51 -5.62; Ru -0.18 1.34 -1.55; Ru 0.11 -1.34 -1.55; Ru 0.73 0.08 -6.46; Ru -0.31 2.70 -3.88; Ru 0.28 -2.70 -3.88; Ru -2.36 1.10 -3.09; Ru -2.07 -1.58 -3.09; Ru 2.05 1.59 -4.69; Ru 2.35 -1.11 -4.68"}}], "run_times": ["rev-vdW-DF2 single points on a crystal at several volumes in VASP, 2 runs (1 to 2 atoms): 353 to 370 s each on 16 vCPUs (AMD EPYC).", "RPBE single points on a crystal at several volumes in VASP, 2 runs (1 to 2 atoms): 25 to 45 s each on 16 vCPUs (AMD EPYC).", "BEEF-vdW single points on a crystal at several volumes in VASP, 2 runs (1 to 2 atoms): 384 to 420 s each on 16 vCPUs (AMD EPYC).", "r²SCAN+rVV10 single points on a crystal at several volumes in VASP, 2 runs (1 to 2 atoms): 94 to 132 s each on 16 vCPUs (AMD EPYC).", "a search with the learned potential PET-MAD, 5 runs (78 atoms): 52 to 61 s each on 16 vCPUs (AMD EPYC, Intel Xeon).", "rev-vdW-DF2 relaxation of a slab in VASP, with the learned potential PET-MAD choosing the steps, 6 runs (78 atoms): 1,804 to 2,621 s each on 16 vCPUs (AMD EPYC, Intel Xeon).", "rev-vdW-DF2 single point on a slab in VASP, with Bader's charges by critic2, 5 runs (78 atoms): 1,032 to 2,500 s each on 16 vCPUs (AMD EPYC, Intel Xeon).", "RPBE, BEEF-vdW and r²SCAN+rVV10 single points on a slab in VASP, 5 runs (78 atoms): 4,550 to 9,181 s each on 16 vCPUs (AMD EPYC).", "rev-vdW-DF2 test for spin in VASP, 5 runs (78 atoms): 2,540 to 4,844 s each on 16 vCPUs (AMD EPYC, Intel Xeon)."]}